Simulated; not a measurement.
{"material": "amorphous SiO₂/largely crystalline HfO₂ with an oxide layer of 50% Ag and 50% Lu, at 10.9×10¹⁴ cations/cm²", "family": "thinner and thicker dipole layers between amorphous silica and largely crystalline hafnia", "design": {"dopant": "Lu", "codopant": "Ag", "share": 50, "cations": 12}, "added_cations_1e14_per_cm2": {"Ag": 5.44, "Lu": 5.44}, "method": "Learned potentials made this structure. NEP89 quenched the two films, and PET-MAD relaxed them, and then, with every mass set to 25 u, melted the middle of the stack at 5000 K, held it at 3200 K for 4.5 ps, cooled it to 1400 K in 9 ps and then to 100 K, and relaxed it. r²SCAN at 500 eV (PAW, Γ point, dipole correction) then relaxed it for up to 12 steps, towards 0.12 eV/Å. Atoms tagged 0 stayed where the potentials put them, and those tagged 2 moved as one body. The undoped stacks' and crystalline oxides' values were calculated beforehand in the DFT code, with the same PAW files. A threshold shift is the vacuum step of a blank, which is the same stack with a layer of HfO₂, less this stack's. The blank's layer has as many cations as this one. What HSE06 adds to the blank is taken from a blank with eight. No cell was tested for whether bonds still join the silica to the hafnia.", "check_against_measurements": "At this dose the method failed its check. With La, Al and Y, mean shifts from the blank were 0.37 V off, where predicting no shift gives 0.29, though the three came out in the measured order. From the stack with no layer, which wasn't the check's zero, they were 0.20 V off. The measured values were interpolated or scaled from other doses, and the other elements and quantities are unchecked at this one. No measured shift was compared for Ag. No measured shift was compared for Lu.", "limits": "There is no silicon channel, gate metal or fixed charge, and the layer was put at the interface by hand. The potentials have no explicit long-range electrostatics. PET-MAD's energies favour large dipoles more than r²SCAN's do, so it probably exaggerates differences between layers. The slab's free faces can set its gap. The melt's height is fixed by an assumed volume for each oxide, which the added thickness mostly repeats.", "note": "This is one small glass. Its step scatters from glass to glass by 0.6 to 1.2 V, depending on the layer, so only the mean of many is a prediction. A state's shares are as the DFT code divides it among the atoms, and another division would give other shares.", "zero_of_the_shifts": "The blank only adds HfO₂ to HfO₂, which should shift nothing, yet its vacuum step lies 0.41 ± 0.05 V from that of the stack with no layer, for an unknown cause. So the zero of these shifts is unsure by about that much, and those from the blank were mostly more negative than the measured ones.", "threshold_shift_of_all_cells_V": {"mean": -1.001, "standard_error": 0.092, "cells": 122, "mean_from_the_stack_with_no_layer": -0.573}, "r2SCAN": {"vacuum_step_hafnia_less_silica_eV": -0.32, "slab_gap_eV": 2.515, "highest_filled_state_shares": {"O": 0.39, "Si": 0.0, "Hf": 0.04, "Lu": 0.01, "Ag": 0.56}, "lowest_empty_state_shares": {"O": 0.47, "Si": 0.07, "Hf": 0.01, "Lu": 0.01, "Ag": 0.45}, "threshold_shift_V": -1.133, "largest_force_left_eV_per_angstrom": 0.059, "dopants": {"Ag": {"effective_coordination_number": 3.35, "oxygen_bond_angstrom": 2.298, "share_of_its_oxygens_on_Si": 0.65, "share_of_its_oxygens_on_Hf": 0.45}, "Lu": {"effective_coordination_number": 5.65, "oxygen_bond_angstrom": 2.234, "share_of_its_oxygens_on_Si": 0.56, "share_of_its_oxygens_on_Hf": 0.63}}, "Si_O_Si_bridges": 38, "oxygens_on_one_Si": 20, "O_O_bonds": 0}, "structure_from_the_learned_potentials": {"cell_angstrom": [10.5, 10.5, 30.0], "elements": "O Si O Si O O Si Si O Si O Si O O O O Si O O O O Si Si O O O Si O O O O O Si O O O O Si O O O O Si O O Si Si Si O O O Si O O Si O O O O O O Si Si O O O O O Si Si Si Si O O O O O Hf O Hf O Hf O O O O Hf O O O Hf O O O Hf Hf O O O O O Hf O O O Hf O O O O O Hf Hf Hf Hf Hf Hf O O Hf O O O O Hf Hf O Hf O O Hf O Hf O O O O Hf Hf Hf O O O O Lu Lu O O O O Lu Lu O Lu Ag Ag Ag Ag O O O Ag Ag O O Lu O O", "tags": "110001111000001110101000011001101010100010010100000011001001111111111100121211121111221212211211111221221222122112122122212212122222111122121211111111111111111111111111", "positions_angstrom": [[3.285, 6.849, 11.982], [7.25, 3.716, 10.916], [5.775, 4.204, 5.689], [0.482, 7.724, 6.332], [7.397, 4.171, 7.699], [3.072, 3.865, 10.104], [5.76, 10.156, 11.506], [4.082, 7.99, 12.807], [3.466, 5.398, 16.116], [7.151, 4.893, 6.252], [1.87, 5.605, 8.568], [2.647, 4.184, 8.578], [4.549, 8.046, 6.59], [10.038, 4.964, 7.564], [7.051, 2.532, 9.795], [7.305, 5.04, 9.974], [6.555, 6.447, 9.877], [0.224, 9.252, 5.788], [7.683, 7.619, 9.752], [6.677, 8.81, 7.703], [6.026, 3.609, 11.971], [1.114, 0.074, 6.241], [10.056, 5.0, 5.933], [2.691, 8.866, 8.493], [0.391, 0.531, 7.609], [0.3, 5.088, 12.576], [0.547, 5.583, 14.109], [0.072, 7.45, 7.908], [1.223, 1.496, 5.459], [10.238, 5.718, 10.089], [9.363, 10.382, 12.406], [8.544, 4.627, 5.428], [2.93, 0.157, 12.327], [0.797, 4.043, 5.452], [3.007, 1.442, 13.324], [3.434, 2.932, 5.744], [6.648, 9.976, 10.125], [5.918, 7.465, 7.221], [4.088, 4.281, 7.843], [10.306, 6.548, 5.45], [3.111, 9.267, 13.167], [8.363, 1.619, 7.794], [0.286, 5.98, 8.588], [9.322, 2.085, 14.707], [2.669, 10.062, 6.294], [3.725, 3.878, 16.682], [9.507, 0.617, 8.416], [7.537, 9.067, 9.049], [5.611, 6.534, 8.514], [2.092, 7.518, 6.28], [8.942, 9.605, 8.521], [4.738, 3.371, 6.646], [8.77, 3.84, 11.523], [9.985, 0.993, 9.983], [7.131, 2.637, 8.183], [1.788, 3.089, 7.706], [2.922, 2.646, 15.929], [5.706, 2.26, 7.417], [6.842, 6.506, 6.284], [4.019, 4.478, 13.721], [4.198, 0.253, 11.237], [8.117, 2.971, 15.341], [3.519, 5.807, 14.537], [5.589, 6.412, 11.123], [3.377, 3.933, 18.233], [1.505, 0.021, 11.48], [6.475, 0.611, 12.593], [0.278, 2.027, 12.452], [10.466, 0.721, 11.547], [9.516, 5.326, 11.536], [1.808, 2.898, 6.068], [3.081, 8.616, 6.928], [7.216, 1.784, 19.423], [2.081, 9.094, 24.568], [8.829, 4.487, 20.718], [5.581, 9.092, 24.564], [3.718, 6.649, 19.282], [0.285, 4.169, 20.235], [6.173, 6.967, 16.542], [3.832, 2.694, 24.13], [2.101, 0.363, 20.895], [3.994, 0.906, 20.374], [4.79, 0.642, 15.714], [6.669, 10.086, 17.606], [3.834, 4.164, 22.739], [7.334, 4.163, 22.748], [8.061, 0.25, 14.023], [2.09, 6.651, 24.512], [0.608, 5.209, 18.706], [0.331, 4.167, 22.751], [7.331, 2.69, 24.134], [6.942, 1.858, 14.913], [5.606, 10.465, 20.929], [9.081, 6.65, 24.519], [3.893, 4.602, 20.005], [0.31, 0.48, 19.921], [9.333, 9.805, 15.294], [0.325, 2.357, 19.535], [2.141, 4.734, 20.925], [2.085, 3.842, 24.56], [7.336, 1.438, 22.548], [2.71, 8.241, 18.301], [3.84, 6.692, 22.554], [0.324, 1.441, 22.553], [0.926, 7.852, 17.275], [5.584, 5.281, 23.036], [0.329, 9.412, 22.754], [7.334, 6.69, 22.557], [8.004, 3.025, 16.957], [3.83, 9.412, 22.747], [9.08, 3.841, 24.568], [6.99, 5.15, 16.904], [0.076, 9.684, 16.79], [3.833, 7.943, 24.141], [5.828, 8.913, 16.263], [0.331, 7.946, 24.147], [9.082, 5.282, 23.044], [6.822, 9.308, 14.65], [5.583, 1.398, 24.5], [7.332, 7.942, 24.144], [3.83, 1.437, 22.548], [9.193, 10.443, 20.918], [7.334, 9.41, 22.75], [5.583, 6.648, 24.514], [6.938, 3.464, 20.364], [0.33, 2.694, 24.138], [3.689, 9.107, 19.828], [5.582, 0.026, 23.031], [0.334, 6.693, 22.562], [9.08, 9.093, 24.572], [2.08, 0.029, 23.037], [5.579, 3.84, 24.561], [4.825, 7.668, 20.675], [5.277, 3.522, 16.291], [6.369, 4.347, 18.702], [6.536, 8.103, 19.934], [2.08, 1.402, 24.505], [9.08, 0.03, 23.038], [3.125, 0.616, 16.778], [2.085, 5.283, 23.038], [9.586, 10.23, 18.382], [9.078, 1.399, 24.511], [5.49, 5.498, 20.93], [1.287, 0.554, 15.85], [4.315, 4.898, 11.595], [6.273, 1.75, 17.423], [1.742, 10.123, 18.277], [8.589, 5.973, 17.575], [8.612, 6.482, 12.111], [4.461, 7.149, 14.212], [10.489, 5.91, 16.863], [0.984, 2.272, 14.512], [10.061, 6.643, 14.792], [7.46, 10.08, 19.718], [7.146, 6.664, 13.792], [8.038, 6.509, 19.778], [2.961, 7.689, 10.118], [1.497, 3.18, 11.232], [2.026, 6.262, 14.182], [3.766, 9.008, 16.847], [7.696, 4.505, 15.002], [2.614, 0.494, 9.206], [9.592, 8.217, 13.146], [0.595, 4.317, 15.163], [4.872, 2.859, 20.501], [4.922, 2.305, 14.189], [5.418, 8.704, 12.195], [4.171, 1.235, 18.375]]}, "structure_after_r2SCAN": {"cell_angstrom": [10.5, 10.5, 30.0], "elements": "O Si O Si O O Si Si O Si O Si O O O O Si O O O O Si Si O O O Si O O O O O Si O O O O Si O O O O Si O O Si Si Si O O O Si O O Si O O O O O O Si Si O O O O O Si Si Si Si O O O O O Hf O Hf O Hf O O O O Hf O O O Hf O O O Hf Hf O O O O O Hf O O O Hf O O O O O Hf Hf Hf Hf Hf Hf O O Hf O O O O Hf Hf O Hf O O Hf O Hf O O O O Hf Hf Hf O O O O Lu Lu O O O O Lu Lu O Lu Ag Ag Ag Ag O O O Ag Ag O O Lu O O", "tags": "110001111000001110101000011001101010100010010100000011001001111111111100121211121111221212211211111221221222122112122122212212122222111122121211111111111111111111111111", "positions_angstrom": [[3.26, 6.857, 11.932], [7.226, 3.688, 10.91], [5.775, 4.204, 5.689], [0.482, 7.724, 6.332], [7.397, 4.171, 7.699], [3.086, 3.859, 10.089], [5.722, 10.199, 11.435], [4.055, 8.021, 12.733], [3.5, 5.366, 15.998], [7.151, 4.893, 6.252], [1.87, 5.605, 8.568], [2.647, 4.184, 8.578], [4.549, 8.046, 6.59], [10.038, 4.964, 7.564], [7.03, 2.509, 9.789], [7.195, 5.002, 9.968], [6.549, 6.462, 9.887], [0.224, 9.252, 5.788], [7.693, 7.61, 9.729], [6.677, 8.81, 7.703], [6.008, 3.557, 11.978], [1.114, 0.074, 6.241], [10.056, 5.0, 5.933], [2.691, 8.866, 8.493], [0.391, 0.531, 7.609], [0.313, 5.076, 12.485], [0.555, 5.578, 14.012], [0.072, 7.45, 7.908], [1.223, 1.496, 5.459], [10.208, 5.706, 10.058], [9.36, 10.368, 12.253], [8.544, 4.627, 5.428], [2.92, 0.18, 12.198], [0.797, 4.043, 5.452], [3.034, 1.482, 13.155], [3.434, 2.932, 5.744], [6.654, 9.995, 10.095], [5.918, 7.465, 7.221], [4.088, 4.281, 7.843], [10.306, 6.548, 5.45], [3.062, 9.294, 13.048], [8.363, 1.619, 7.794], [0.286, 5.98, 8.588], [9.437, 2.011, 14.625], [2.669, 10.062, 6.294], [3.779, 3.816, 16.491], [9.507, 0.617, 8.416], [7.537, 9.067, 9.049], [5.611, 6.534, 8.514], [2.092, 7.518, 6.28], [8.942, 9.605, 8.521], [4.738, 3.371, 6.646], [8.752, 3.821, 11.479], [9.98, 1.062, 9.932], [7.131, 2.637, 8.183], [1.788, 3.089, 7.706], [2.917, 2.6, 15.796], [5.706, 2.26, 7.417], [6.842, 6.506, 6.284], [3.995, 4.526, 13.599], [4.17, 0.269, 11.09], [8.238, 2.923, 15.212], [3.511, 5.837, 14.441], [5.616, 6.474, 11.155], [3.485, 3.84, 18.051], [1.503, 0.036, 11.349], [6.392, 0.693, 12.518], [0.282, 2.024, 12.379], [10.479, 0.738, 11.46], [9.498, 5.306, 11.5], [1.808, 2.898, 6.068], [3.081, 8.616, 6.928], [7.304, 1.69, 19.14], [2.217, 9.047, 24.284], [8.965, 4.361, 20.456], [5.717, 9.045, 24.28], [3.834, 6.599, 19.04], [0.427, 4.037, 20.02], [6.256, 6.907, 16.279], [3.968, 2.648, 23.846], [2.235, 0.309, 20.62], [4.131, 0.841, 20.109], [4.845, 0.586, 15.436], [6.748, 10.016, 17.313], [3.97, 4.117, 22.455], [7.469, 4.116, 22.464], [8.131, 0.208, 13.901], [2.226, 6.604, 24.228], [0.701, 5.15, 18.54], [0.466, 4.12, 22.467], [7.466, 2.643, 23.85], [7.05, 1.802, 14.805], [5.731, 10.374, 20.649], [9.216, 6.603, 24.235], [4.051, 4.555, 19.778], [0.45, 0.399, 19.634], [9.385, 9.731, 15.101], [0.475, 2.266, 19.221], [2.278, 4.65, 20.67], [2.22, 3.796, 24.276], [7.471, 1.391, 22.264], [2.806, 8.154, 18.07], [3.975, 6.646, 22.27], [0.459, 1.394, 22.269], [1.009, 7.772, 17.069], [5.72, 5.235, 22.752], [0.464, 9.366, 22.47], [7.47, 6.644, 22.273], [8.08, 3.004, 16.816], [3.966, 9.366, 22.463], [9.215, 3.795, 24.284], [7.063, 5.086, 16.707], [0.175, 9.592, 16.558], [3.968, 7.897, 23.857], [5.872, 8.842, 16.01], [0.467, 7.899, 23.864], [9.217, 5.236, 22.76], [6.888, 9.242, 14.397], [5.718, 1.352, 24.216], [7.467, 7.896, 23.86], [3.966, 1.391, 22.264], [9.328, 10.386, 20.642], [7.469, 9.363, 22.466], [5.718, 6.602, 24.23], [7.065, 3.36, 20.096], [0.465, 2.648, 23.854], [3.804, 9.064, 19.541], [5.718, -0.021, 22.747], [0.469, 6.646, 22.278], [9.215, 9.047, 24.288], [2.215, -0.017, 22.753], [5.714, 3.794, 24.277], [4.963, 7.65, 20.399], [5.315, 3.463, 16.033], [6.415, 4.284, 18.476], [6.644, 8.052, 19.598], [2.215, 1.356, 24.221], [9.215, -0.017, 22.754], [3.206, 0.545, 16.535], [2.22, 5.236, 22.754], [9.665, 10.155, 18.119], [9.213, 1.353, 24.227], [5.638, 5.479, 20.667], [1.375, 0.444, 15.592], [4.328, 4.938, 11.533], [6.32, 1.675, 17.161], [1.824, 10.053, 18.025], [8.626, 5.927, 17.415], [8.578, 6.453, 12.05], [4.426, 7.21, 14.144], [10.54, 5.848, 16.733], [1.089, 2.256, 14.415], [10.037, 6.623, 14.662], [7.611, 10.017, 19.401], [7.306, 6.791, 13.858], [8.191, 6.466, 19.683], [2.901, 7.672, 10.09], [1.519, 3.193, 11.222], [2.01, 6.299, 14.115], [3.845, 8.939, 16.613], [7.81, 4.434, 14.817], [2.662, 0.557, 9.097], [9.692, 8.198, 12.985], [0.634, 4.307, 15.048], [5.022, 2.795, 20.263], [5.085, 2.274, 13.906], [5.369, 8.762, 12.12], [4.284, 1.162, 18.111]]}, "run_times": ["melt and quench of 2 cells with the learned potential PET-MAD, 64 runs (168 atoms): 2,308 to 5,326 s each on 4 vCPUs (AMD EPYC, Intel Xeon).", "r²SCAN relaxation, 125 runs (168 atoms): 147 to 1,434 s each on 16 vCPUs (AMD EPYC, Intel Xeon).", "HSE06 single point, 4 runs (168 atoms): 546 to 1,213 s each on 16 vCPUs (AMD EPYC, Intel Xeon)."]}